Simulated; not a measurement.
{"formula": "Bi4Ge3O12", "space_group": "I-43d", "property": "core-level binding energy in X-ray photoemission", "of": {"line": "O 1s"}, "method": {"name": "HSE06 without the valence electrons' spin–orbit coupling, with a core electron taken out of one atom in a supercell of 38 atoms, and the valence electrons relaxed (ΔSCF)", "program": "dft", "known_error": "In our tests without moments, this calculation in HSE06 missed 25 measured lines of B to Ti by 0.45 eV on average, mostly on the low side."}, "notes": ["The hole leaves the supercell charged. The DFT code adds 0.59 eV for its periodic images, with the electrons' permittivity of 4.2 that it gives in r²SCAN.", "Counted from the valence band's top, an energy tells as much of that top as of the atom's charge, and a spectrum that is counted from the Fermi level would lie higher.", "The energies are the calculation's own, with no measured line to set their scale. In the supercell, the DFT code's search for a lower state of the electrons was off. Satellites, vibrations and surfaces are left out.", "The remaining notes are on the crystal's structure and ground state.", "With spin–orbit coupling a gap in r²SCAN is usually too narrow, so it needn't be nearer the real one than the gap without."], "caution": "The crystal's structure or ground state is in some doubt; see the notes after the results.", "structure": {"cell": {"a": 10.543}, "sites": [["Bi", "16c", 0.0865, 0.0865, 0.0865], ["Ge", "12a", 0.375, 0, 0.25], ["O", "48e", 0.0383, 0.1237, 0.6804]], "relaxed_in": "r²SCAN", "starting_structure": "a measured one from the Crystallography Open Database"}, "values": {"binding_energy_from_the_valence_band_top_eV": 527.18, "counted_from": "the valence band's top"}, "ground_state": {"method": "r²SCAN", "program": "dft", "energy_above_hull_meV_per_atom": 0, "magnetic_order": "none"}, "notes_on_the_results": {"notes": ["The same calculation in plain r²SCAN gives 528.40 eV. Part of that difference is the core's own, and alike in all of the element's crystals.", "The remaining notes are on the crystal's structure and ground state.", "The ground state's band edges weren't searched for again with spin–orbit coupling, so its gap with that may be too wide.", "Without spin–orbit coupling, a wide gap in r²SCAN of an oxide of Bi is typically within about 10% of the measured edge of absorption."]}, "run_times": {"this_property": ["HSE06 single point (38 atoms, 2×2×2 k-mesh): 21 s on 16 vCPUs (AMD EPYC).", "r²SCAN DFPT permittivity and Born charges with their ground state (38 atoms, 3×3×3 k-mesh, 3×3×3 k-mesh for the density and further k-points of its own for the field's response): 25 s on 16 vCPUs (AMD EPYC).", "pydefect, image-charge correction: 2 s on 4 vCPUs (AMD EPYC).", "HSE06 ΔSCF core-level binding energy from a ground state and a spin-polarised core-hole run (38 atoms, 2×2×2 k-mesh): 36 min on 16 vCPUs (Intel Xeon).", "r²SCAN single point (38 atoms, 2×2×2 k-mesh): 21 s on 4 vCPUs (Intel Xeon).", "r²SCAN ΔSCF core-level binding energy from a ground state and a spin-polarised core-hole run (38 atoms, 2×2×2 k-mesh): 38 s on 16 vCPUs (AMD EPYC).", "Together these used 9.9 vCPU-hours."]}}